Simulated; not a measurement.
{"formula": "Fe2Rh", "space_group": "Cmmm", "property": "Bader charges", "method": {"name": "r²SCAN, with Bader's analysis of the density", "program": "our DFT code", "known_error": "In our tests on over 100 crystals, our DFT code's and VASP's mean charges of an element differed by 0.01 e in the median, and by about 0.3 e at most, in perchlorates, where our DFT code's match a calculation with all the electrons."}, "notes": ["Sites are numbered by element in the order of the structure's list, and are given only where an element's atoms differ by 0.05 e or more.", "A Bader charge is not an oxidation state: in a salt it's usually smaller, and in an alloy it also counts how the atoms share the space.", "Our own script averages the atoms' charges, and gives any maximum of the density on a bond between two like atoms of a non-metal or metalloid to those atoms.", "Electrons between the atoms, as in an electride, count as an atom's unless the density has a maximum there.", "The remaining notes are on the crystal's structure and ground state.", "r²SCAN can give a metal moments that are too large, or that the real one lacks, and can choose the wrong order."], "caution": "The crystal's structure or ground state is in some doubt; see the notes after the results.", "values": {"mean_charges_e": {"Fe": 0.37, "Rh": -0.74}, "charges_of_unlike_sites_e": {"Fe1": 0.39, "Fe2": 0.07, "Fe3": 0.5}, "mean_basin_volumes_Å3": {"Fe": 11.1, "Rh": 16.4}}, "structure": {"cell": {"a": 4.185, "b": 12.511, "c": 2.946}, "sites": [["Fe", "2a", 0, 0, 0], ["Fe", "2c", 0.5, 0, 0.5], ["Fe", "4i", 0, 0.3388, 0], ["Rh", "4j", 0, 0.1669, 0.5]], "relaxed_in": "r²SCAN", "starting_structure": "a calculated one from the Alexandria database"}, "ground_state": {"method": "r²SCAN", "program": "our DFT code", "energy_above_hull_meV_per_atom": 0, "magnetic_order": "ferromagnetic"}, "notes_on_the_results": {"notes": ["The remaining notes are on the crystal's structure and ground state.", "The ground state leaves out spin–orbit coupling, which is strong on Rh, and can change or remove the moments, and with them the order and any gap."]}, "run_times": {"this_property": ["Our DFT code, r²SCAN single point with Bader charges (6 atoms, 1,056 k-points, spin-polarised): 82 s on 4 vCPUs (AMD EPYC)."]}}